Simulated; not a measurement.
{"film": "amorphous In–Ga–Zn oxide (In:Ga:Zn = 4:2:3)", "defect": "an oxygen vacancy", "method": "Plane-wave PAW DFT in VASP 6.6.1, with the potentials In_d, Ga_d_GW, Zn, O and H, at 450 eV, in a periodic amorphous cell of about 72 metal atoms, made self-consistent at the one k-point (¼, ¼, ¼). Each run begins with a rough one in PBEsol, which in a charged cell gives a BRMIX warning, as it starts from neutral atoms. Every run is a single point at a structure that r²SCAN relaxed in our DFT code, in a cell that a learned potential had quenched. A defect's structure is a minimum from a search about one site. It needn't be the lowest there, nor its charge the stable one. The cell has one defect for about 100 O, and a uniform background cancels any charge. Its O are matched to the perfect film's by the least movement, which also names any vacant site, and a distance from the defect is from the nearest of that site and its H. r²SCAN and LAK are meta-GGAs, and HSE06 is a screened hybrid. A quadrupole coupling, as NMR sees it, is C_Q = eQV_zz/h, where V_zz is the largest principal value in size of the electric field gradient at the nucleus, with the atoms at rest and no spin. η is that tensor's asymmetry, from 0 to 1, and near 1 the sign of C_Q means little. Q is 2.85783 for ²H, −25.58 for ¹⁷O, 772 for ¹¹⁵In, 107 for ⁷¹Ga and 122 for ⁶⁷Zn, in mb (Pyykkö, Mol. Phys. 116, 1328, 2018), the last good to 8%. The cores are frozen, so their polarisation is left out. The atoms described are any H, any hydroxyl's O, the nearest metal to any H on metal and, where electrons are trapped, the nearby metal or pair of metals whose spheres gain most s electrons in r²SCAN. Beside an H, those must also match the metals that hold the electrons in our DFT code. If that leaves no O or no metal, the most changed one is added, which is that within 4 Å whose 1s level the defect moves most, up or down. In, Ga and Zn count as bonded to O within 2.65, 2.35 and 2.5 Å, and to H within 2.45, 2.2 and 2.25, and H to O within 1.3.", "film's_making": "The film is modelled by 6 cubic, periodic and stoichiometric cells of 168 atoms, with no surface and no hydrogen of their own. A learned potential cooled each from a melt, at 10 K/ps from 1,900 to 700 K, at no pressure. 2 more of this film's cells were dropped for beginning to crystallise. r²SCAN relaxed the cells to zero pressure, though a cube keeps a shear stress of about 1 GPa, and aged them: it put a vacancy (neutral, and +2) or a proton at each O, or a hydride beside each metal atom, relaxed, undid that and relaxed again, and kept any form that was over 0.04 eV lower with no O–O or metal–metal bond. A wider search can still find lower ones. A sputtered or ALD film isn't made so, and its structure may differ.", "known_errors": "Against PySCF's r²SCAN with all electrons in 11 small molecules, the gradients at In, Ga and Zn were on average 10 to 12% too small with the usual potentials, and 2 to 4% with semicore ones, which free the next s and p shells. With either they were about 4% too small at O, and 3% too large at H. In four cells of amorphous InGaZnO₄, semicore potentials raised In's by 10%, Ga's by 9% and Zn's by 4%. No value here is corrected for that. In five defects' cells with the usual potentials, a cutoff of 600 eV or four k-points moved an element's in r²SCAN by under 1% on average. No larger cell was tried, and no second code has repeated a film.", "lab_check": "Against seven measured couplings of Zn, Ga and O in crystalline oxides and hydroxides, r²SCAN's median miss was 20%, which misses our bar of 15%, LAK's 20% and HSE06's 18%. r²SCAN's were 20 to 26% too small at three Ga, 43% at the one Zn, and up to 17% too large at three O. With semicore potentials, which we tried afterwards, its median miss was 18%. We found none at In or H, or in a film.", "series": "Quadrupole couplings: oxygen vacancies in amorphous In–Ga–Zn oxide (In:Ga:Zn = 4:2:3)", "cell": {"name": "cell 2, site 78", "atoms_with_no_defect": "In32 Ga16 Zn24 O96", "side_Å": 12.93, "film's_density_g/cm³": 6.04}, "charge": "0", "metals_about_the_vacant_site_in_the_perfect_film": "In4", "atoms_within_4_Å_of_the_defect_or_described_below,_by_their_numbers_in_this_cell,_xyz_in_Å": "the vacant site: 0.00 0.00 0.00; In 28: -0.62 1.15 1.82; In 20: 0.84 -1.25 1.67; In 7: -2.12 -1.06 -0.13; In 11: 2.00 -0.27 -1.38; O 143: 2.43 -0.13 0.66; O 145: 1.52 1.70 -1.59; O 135: -1.08 -1.99 -1.69; O 77: -1.27 -2.25 1.49; O 99: 1.24 2.31 1.51; O 81: -2.61 0.52 -1.52; O 131: -2.72 0.45 1.38; In 4: 0.51 3.08 -0.34; O 75: -1.43 2.86 0.85; O 76: 2.46 -2.35 -1.05; O 90: 1.27 -0.97 -3.22; Zn 54: 2.49 1.01 2.53; O 126: -0.69 3.06 -2.09; In 0: -3.19 2.05 -0.02; In 27: -0.84 -1.09 -3.62; O 152: 1.35 -3.26 1.78", "nuclei": [{"nucleus": "¹⁷O of atom 145", "is": "the most changed O within 4 Å", "neighbours_(and_how_many_O_each_metal_has)": "Zn at 1.95 Å (5 O), In at 2.04 Å (5 O), In at 2.12 Å (6 O)", "from_the_defect_Å": 2.78, "in_the_perfect_film": "Zn at 1.97 Å (5 O), In at 2.10 Å (6 O), Ga at 2.14 Å (5 O), In at 2.23 Å (6 O)", "moved_from_there_Å": 0.57, "in_the_perfect_film_in_r²SCAN": {"C_Q_MHz": -3.35, "η": 0.89}, "C_Q_MHz": {"r²SCAN": 3.53, "LAK": 3.2, "HSE06": 3.78}, "η": {"r²SCAN": 0.69, "LAK": 0.68, "HSE06": 0.71}}, {"nucleus": "¹¹⁵In of atom 28", "is": "a metal with a share of the trapped electrons", "neighbours": "O at 2.04, 2.13, 2.21 and 2.25 Å; nearest metal In at 2.81 Å", "from_the_defect_Å": 2.24, "in_the_perfect_film": "O at 2.05, 2.15, 2.18, 2.22, 2.26 and 2.26 Å; nearest metal Zn at 3.00 Å", "moved_from_there_Å": 0.12, "s_electrons_gained_in_r²SCAN": 0.13, "in_the_perfect_film_in_r²SCAN": {"C_Q_MHz": -123, "η": 0.7}, "C_Q_MHz": {"r²SCAN": -141, "LAK": -161, "HSE06": -153}, "η": {"r²SCAN": 0.74, "LAK": 0.64, "HSE06": 0.69}}, {"nucleus": "¹¹⁵In of atom 20", "is": "a metal with a share of the trapped electrons", "neighbours": "O at 2.08, 2.19, 2.20 and 2.34 Å; nearest metal In at 2.81 Å", "from_the_defect_Å": 2.25, "in_the_perfect_film": "O at 2.08, 2.09, 2.17, 2.24, 2.37 and 2.40 Å; nearest metal In at 3.01 Å", "moved_from_there_Å": 0.64, "s_electrons_gained_in_r²SCAN": 0.12, "in_the_perfect_film_in_r²SCAN": {"C_Q_MHz": 277, "η": 0.65}, "C_Q_MHz": {"r²SCAN": -299, "LAK": -309, "HSE06": -316}, "η": {"r²SCAN": 0.87, "LAK": 0.84, "HSE06": 0.87}}], "other_atoms_within_4_Å": {"columns": "the atom (and its neighbours), its distance from the defect in Å, C_Q in MHz in the perfect film in r²SCAN, the same here in r²SCAN, LAK and HSE06, and η here in r²SCAN", "rows": ["In 7 (5 O, was 6 O) 2.38 86 181 178 191 0.49", "In 11 (5 O, was 6 O) 2.44 -206 373 371 393 0.09", "O 143 (In3Zn) 2.53 4.56 5.51 5.09 5.79 0.49", "O 135 (In3) 2.83 5.67 5.03 4.56 5.37 0.31", "O 77 (In3Zn) 2.98 3.42 3.32 3.23 3.56 0.75", "O 99 (In2Zn2) 3.02 3.66 4.22 3.94 4.38 0.34", "O 81 (In3Zn) 3.07 -1.96 2.30 2.14 2.43 0.73", "O 131 (In3Zn) 3.08 2.23 -1.85 -1.77 -1.88 0.96", "In 4 (6 O) 3.14 199 169 169 178 0.56", "O 75 (In3Zn) 3.31 2.67 2.41 2.28 2.47 0.18", "O 76 (In3, was In4) 3.56 5.32 -4.70 -4.35 -4.98 0.93", "O 90 (In4) 3.60 3.30 3.19 3.05 3.29 0.38", "Zn 54 (5 O) 3.69 16.8 18.5 19.0 18.5 0.48", "O 126 (In3Zn) 3.77 4.59 3.87 3.65 4.06 0.43", "In 0 (5 O) 3.79 -172 -192 -189 -202 0.80", "In 27 (5 O) 3.87 296 257 254 270 0.40", "O 152 (In3Zn) 3.95 3.98 3.10 2.92 3.24 0.44"]}, "run_times": ["r²SCAN ground state, with core levels and field gradients, in VASP, 2 runs (167 to 168 atoms): 508 to 518 s each on 16 vCPUs (Intel Xeon).", "LAK ground state, with core levels and field gradients, in VASP (167 atoms): 962 s on 16 vCPUs (Intel Xeon).", "HSE06 ground state, with core levels and field gradients, in VASP (167 atoms): 1,783 s on 16 vCPUs (Intel Xeon)."]}